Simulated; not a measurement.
{"formula": "YHfSn", "space_group": "P4/nmm", "property": "orbital make-up of the electronic states", "method": {"name": "r²SCAN, with Löwdin's projections of the states", "program": "our DFT code", "known_error": "In our tests on 61 crystals, our DFT code and VASP agreed within 0.05 eV on a centre and 1 point on a share nine times in ten, but another choice of orbitals often changes a share by 10 to 60% of itself, and typically moves a centre by 0.1 eV, or by 0.3 for an early metal's d and 0.7 for a metal's p."}, "notes": ["Our DFT code projects the states on free atoms' orbitals, made orthogonal by Löwdin's method, and our own script averages over energy, so counts and shares are approximate.", "A shell's centre is the mean energy of the middle 80% of its filled states, over all its element's atoms, and its marks are the means around their 10% and 90% points. Its count includes its share of the bonds, so a formally empty shell has one too.", "Energies are from the Fermi level, and states are counted down to −17 eV. A shell may have gaps between its marks, so its centre is a mean and needn't be a level. Weight in a distant band can pull a mark far out, and the centre too.", "Densities of states are of both spins, and are converged to about 5%, except beside narrow peaks and in dips. Those at the Fermi level are averaged over about 0.1 eV, so beside a steep edge they take in its tail.", "The rest of the states lies in shells that aren't named, such as most elements' outer s, or in no orbital, as between the atoms. Most metals' empty p shells aren't projected on, so their neighbours' counts and shares take in part of that weight.", "The d shell of Y is wide enough to take in part of the neighbours' states, so its weight in the filled states and at the Fermi level can be too high.", "These states are calculated without spin–orbit coupling, which would split Hf 5d and Sn 5p."], "caution": "The crystal's structure or ground state is in some doubt; see the notes after the results.", "values": {"filled_shells": {"Y 4d": {"electrons_per_atom": 2.0, "centre_eV": -1.79, "lower_mark_eV": -5.7, "upper_mark_eV": -0.4}, "Hf 5d": {"electrons_per_atom": 3.0, "centre_eV": -1.39, "lower_mark_eV": -4.4, "upper_mark_eV": -0.2}, "Sn 5s": {"electrons_per_atom": 1.3, "centre_eV": -7.72, "lower_mark_eV": -8.4, "upper_mark_eV": -5.6}, "Sn 5p": {"electrons_per_atom": 3.2, "centre_eV": -2.32, "lower_mark_eV": -4.0, "upper_mark_eV": -0.9}}, "states_at_the_fermi_level_per_eV_per_atom": 0.57, "mean_states_per_eV_per_atom_in_ranges_from_the_fermi_level": {"−1.5 to 0 eV": 0.78, "−0.3 to 0 eV": 0.77, "0 to 0.3 eV": 0.63, "0 to 1.5 eV": 0.68}, "shares_at_the_fermi_level_percent": {"Hf 5d": 55, "Y 4d": 29, "Sn 5p": 10, "the rest": 6}, "states_at_the_fermi_level_per_eV_per_atom_of_its_element": {"Y 4d": 0.5, "Hf 5d": 0.94, "Sn 5s": 0.007, "Sn 5p": 0.16}}, "structure": {"origin_choice": 2, "cell": {"a": 4.356, "c": 8.166}, "sites": [["Y", "2c", 0.25, 0.25, 0.3383], ["Hf", "2a", 0.75, 0.25, 0], ["Sn", "2c", 0.25, 0.25, 0.7353]], "relaxed_in": "r²SCAN", "starting_structure": "a calculated one from the Open Quantum Materials Database"}, "ground_state": {"method": "r²SCAN", "program": "our DFT code", "energy_above_hull_meV_per_atom": 17, "magnetic_order": "ferromagnetic", "kind_of_order_is_decided_in_this_method": false}, "notes_on_the_results": {"notes": ["Within 1.5 eV of the Fermi level the density of states, per eV and atom and averaged over about 0.1 eV, is highest (2.18) at −0.80 eV. It stays above half of that from −0.93 to −0.63 eV. Within 1.5 eV of the Fermi level it is lowest (0.23) at −1.25 eV.", "The remaining notes are on the crystal's structure and ground state.", "The magnetic order is undecided, since the lowest states are too close to rank with confidence. DFT often gives a metal weak moments that the real one lacks, so this one's may not be real."]}, "run_times": {"this_property": ["Our DFT code, r²SCAN single point with density of states, 2 runs (6 atoms, 1,800-point k-mesh for the density of states, spin-polarised): 30 s (320 k-points) and 61 s (1,008 k-points) on 16 vCPUs (AMD EPYC)."]}}